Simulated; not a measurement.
{"formula": "CaSiN2", "space_group": "Pbca", "property": "doping limits", "method": {"name": "r²SCAN supercells of the charged native defects, at one k-point, corrected for their size, and set against HSE06's band edges", "program": "VASP 6.6.1, with our DFT code for the band edges and the permittivity, and pydefect 0.10.1 for the correction", "known_error": "Where two crystals' limits differed by 0.75 eV or more, the one with the lower value had reached the higher measured carrier density in 26 of 26 p-type pairs, mostly against three oxides, and 36 of 47 n-type ones, and in wide gaps the limits can be too hopeful by 0.7 eV or more."}, "notes": ["The limits are from vacancies of Ca, Si and N; interstitial Ca, Si and N; the antisites N on Ca, N on Si, Ca on N, Si on N and Si on Ca. Of the sites of N, only three were calculated. Net charges are in brackets, with any spin. With its electrons paired, each is taken at its usual charges, or, if it has none, at growing charges of both signs, up to one that is too great for it, and beyond 4 only as far as its ions' full charges lead. Unpaired electrons are tried where one of those states has a level for them. A listed state needn't be the defect's stable one anywhere in the gap, and at a high charge may include carriers that the host traps beside it. The supercell has 128 atoms, and its images lie 10.2 Å apart. There, at one mean-value k-point, away from Γ, VASP relaxed 198 defect structures with PBEsol, and then, with r²SCAN, each defect's best at each charge that it held. A relaxation stops, often at its first step in the second functional, once it is predicted to gain under 4 meV more in the first or 8 meV in the second, and that gain is counted. One that runs out of steps may have up to 50 meV left. The size correction (after Kumagai and Oba) uses a static permittivity of 10.9 to 17.4 by axis.", "A limit is the Fermi level at which the first of these native defects costs nothing, and says nothing of whether a dopant dissolves or is shallow.", "The remaining notes are on the crystal's structure and ground state.", "A real form can lie above another if it is made at high pressure or temperature. DFT can also misrank two forms, as r²SCAN puts rutile above anatase, and hcp Co above bcc.", "The gap in r²SCAN is typically 20 to 30% too narrow, by our tests."], "structure": {"cell": {"a": 5.121, "b": 10.196, "c": 14.788}, "sites": [["Ca", "8c", 0.1521, 0.2257, 0.1875], ["Ca", "8c", 0.241, 0.509, 0.5651], ["Si", "8c", 0.1837, 0.23, 0.4373], ["Si", "8c", 0.2272, 0.5163, 0.812], ["N", "8c", 0.0949, 0.5232, 0.2156], ["N", "8c", 0.1486, 0.7231, 0.0354], ["N", "8c", 0.1953, 0.5732, 0.4091], ["N", "8c", 0.2234, 0.1799, 0.8382]], "relaxed_in": "r²SCAN", "starting_structure": "a measured one from the Crystallography Open Database"}, "values": {"host_band_gap_eV": 4.75, "p_type_limit_above_valence_band_eV": 0.67, "n_type_limit_below_conduction_band_eV": 1.73, "growth_for_these_limits": "the best for each doping"}, "ground_state": {"method": "r²SCAN", "program": "our DFT code", "energy_above_hull_meV_per_atom": 14, "magnetic_order": "none"}, "notes_on_the_results": {"notes": ["Aligned by the mean electrostatic potential, HSE06's valence-band top lies 0.59 eV below r²SCAN's, and its conduction-band bottom 0.15 eV above r²SCAN's, whose gap is 4.01 eV with the supercell's settings. The chemical potentials are bounded by the crystal's competing phases, calculated in our DFT code with r²SCAN at 0 K, and by N₂ at 1000 K and 1 bar, with free energies from CODATA and the NIST-JANAF tables. Any lower form of its own formula is ignored.", "p-type limit: 0.67 eV, counted from the valence-band top into the gap. With the Fermi level there, the N vacancy (3+) costs nothing. This is in the growth that favours p-type doping most, with chemical potentials, counted from the elements at 0 K, of −1.33 eV for Ca, −2.35 eV for Si and −1.03 eV for N, in equilibrium with N₂ gas at 1000 K and 1 bar and solid Ca₅Si₂N₆ from the Materials Project.", "In that growth, with the Fermi level at the valence-band top, the formation energies, in the order in which the donors would pin it, are −2.01 eV for the N vacancy (3+), −2.36 eV for Ca on N (5+), −1.44 eV for Ca on N (4+, spin 1/2), −0.58 eV for the N vacancy (2+, spin 1/2), −0.34 eV for Si on N (5+), 0.35 eV for Si on Ca (2+), 0.44 eV for interstitial Ca (2+), 1.16 eV for interstitial Si (4+), 1.36 eV for Si on N (4+, spin 1/2), 1.09 eV for Ca on N (3+), 1.31 eV for interstitial N (3+), 0.64 eV for the N vacancy (+), 1.79 eV for interstitial N (2+, spin 1/2), 2.96 eV for Si on N (3+), 3.72 eV for N on Si (3+), 3.80 eV for Ca on N (2+, spin 1/2), 2.07 eV for Si on Ca (+, spin 1/2), 4.54 eV for Si on N (2+, spin 1/2), 5.38 eV for N on Si (2+, spin 1/2), 2.97 eV for interstitial N (+), 3.91 eV for interstitial Ca (+, spin 1/2), 4.52 eV for N on Ca (+), 5.75 eV for N on Si (+), 5.96 eV for Si on N (+) and 6.54 eV for Ca on N (+). For interstitial Si (3+) there is only a rough estimate from PBEsol, by which it would pin the Fermi level later. Around the N vacancy (3+), its 2 nearest Si (at first 1.76 Å away) move about 0.4 Å outwards.", "n-type limit: 1.73 eV, counted from the conduction-band bottom into the gap. With the Fermi level there, the Ca vacancy (2−) costs nothing. This is in the growth that favours n-type doping most, with chemical potentials, counted from the elements at 0 K, of −0.51 eV for Ca, −0.71 eV for Si and −2.26 eV for N, in equilibrium with solid Ca₅Si₂N₆ from the Materials Project and solid CaSi from the Materials Project.", "In that growth, with the Fermi level at the conduction-band bottom, the formation energies, in the order in which the acceptors would pin it, are −3.46 eV for the Ca vacancy (2−), −4.06 eV for N on Ca (5−), −3.06 eV for the Si vacancy (4−), −1.34 eV for N on Ca (3−), −0.57 eV for interstitial N (3−), −0.54 eV for the Si vacancy (3−, spin 1/2), −0.90 eV for N on Si (5−), 0.70 eV for N on Si (4−, spin 1/2), 1.54 eV for the N vacancy (3−), 1.20 eV for interstitial N (2−, spin 1/2), 1.34 eV for the N vacancy (2−, spin 1/2), 1.42 eV for N on Ca (2−, spin 1/2), 3.14 eV for N on Si (3−), 1.46 eV for the N vacancy (−), 1.74 eV for interstitial N (−), 5.25 eV for Ca on N (3−), 4.72 eV for N on Si (2−, spin 1/2), 2.44 eV for Si on N (−), 5.46 eV for Ca on N (2−, spin 1/2), 4.46 eV for N on Ca (−), 7.46 eV for Ca on N (−) and 7.72 eV for N on Si (−). Where a defect costs more at a greater charge, by these energies it never takes that charge with the Fermi level in the gap. For N on Ca (4−), a lower form of N on Si (5−), N on Si (7−) and Si on N (3−) there is only a rough estimate from PBEsol, by which each would pin the Fermi level later. Around the Ca vacancy (2−), its 5 nearest N (at first 2.40 to 2.81 Å away) move by up to 0.3 Å outwards.", "HSE06 often falls short in a gap this wide. DD-RSH-CAM, a hybrid whose exact exchange follows the crystal's screening in r²SCAN, puts the band edges 5.5 eV apart, by our DFT code and without spin–orbit coupling. With its edges in place of HSE06's, the same defects would give a p-type limit of 1.11 eV and an n-type limit of 1.99 eV. In our tests on four oxides and nitrides, published n-type limits lay within about 0.2 eV of DD-RSH-CAM's, and three p-type ones between the two hybrids'.", "N on Ca (3+), N on Ca (2+), Si on N (7+), Si on N (6+) and the Ca vacancy (−) are left out, since each doesn't hold that charge here, and takes electrons from the valence band or from distant atoms. Whether a defect holds a charge was tested only in PBEsol or r²SCAN, so a state that is left out might be held with the Fermi level between r²SCAN's band edge and HSE06's. One of the runs for N on Ca (3−) gave no usable energy, so a cheaper form may have been missed.", "The remaining notes are on the crystal's structure and ground state.", "The crystal lies 14 meV per atom above another structure of this formula, one from our own calculations in space group P2_12_12_1."]}, "run_times": {"this_property": ["Our DFT code, r²SCAN single point (64 atoms, 16 k-points): 15 s on 16 vCPUs (AMD EPYC).", "Our DFT code, HSE06 single point with band energies (64 atoms, 8 k-points, bands at 1 k-point): 3.4 min on 32 vCPUs (AMD EPYC).", "Our DFT code, r²SCAN single point with band energies (64 atoms, 30 k-points, bands at 4 k-points): 25 s on 16 vCPUs (AMD EPYC).", "Our DFT code, r²SCAN DFPT Γ-point phonons, permittivity and Born charges with their ground state (64 atoms, 16 k-points, further k-points of its own for the field's response): 5.7 min on 16 vCPUs (AMD EPYC).", "pydefect, finite-size charge corrections, 246 runs: 2 to 4 s each on 4 vCPUs, summing to 13 min.", "Our DFT code, r²SCAN DFPT permittivity and Born charges with their ground state (64 atoms, 16 k-points, further k-points of its own for the field's response): 49 s on 16 vCPUs (AMD EPYC).", "Our DFT code, RPA@r²SCAN dielectric matrix at one q-point with its ground state (64 atoms, 2 k-points, 3,221 empty bands, 100 eV screening cutoff): 5.0 min on 16 vCPUs (AMD EPYC).", "Our DFT code, DD-RSH-CAM single point (64 atoms, 8 k-points): 3.9 min on 32 vCPUs (AMD EPYC).", "Our DFT code, DD-RSH-CAM's screened stand-in single point with band energies (64 atoms, 8 k-points, bands at 1 k-point): 3.9 min on 32 vCPUs (AMD EPYC).", "Its runs, timed or not, include those on the perfect crystal, and any on an element, but not those behind its hull of competing phases."]}}